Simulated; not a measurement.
{"formula": "NaI3O8", "space_group": "P-4", "property": "point defect", "of": {"defect": "Ca on Na's site", "site": ["Na", "1a", 0, 0, 0]}, "method": {"name": "r²SCAN supercell at one k-point, searched from several starting structures in PBEsol, corrected for its size, and set against HSE06's band edges", "program": "VASP 6.6.1, with our DFT code for the band edges and the permittivity, and pydefect 0.10.1 for the correction"}, "notes": ["Charges from +1 to −1 were calculated, in a supercell of 48 atoms whose images lie 10.0 Å apart. There, at one mean-value k-point, away from Γ, VASP relaxed eleven defect structures with PBEsol, and then, with r²SCAN, the best at each charge that the defect held. A relaxation stops, often at its first step in the second functional, once it is predicted to gain under 4 meV more in the first or 8 meV in the second, and that gain is counted. One that runs out of steps may have up to 50 meV left. The size correction (after Kumagai and Oba) uses a static permittivity of 7.1 to 17.6 by axis. Of two sites it is on the one that is lowest at a charge of +1, by 0.32 eV in PBEsol. Its other charges were started only there, and on another site its levels may differ.", "The band edges are HSE06's, by our DFT code, 4.6 eV apart. Aligned by the mean electrostatic potential, HSE06's valence-band top lies 0.65 eV below r²SCAN's, and its conduction-band bottom 0.29 eV above r²SCAN's, whose gap is 3.72 eV with the supercell's settings. These values leave out spin–orbit coupling, which narrows the ground state's gap by 0.09 eV. Unless it is said below, a deep level stays put while those edges move, so its depth changes by that edge's shift.", "Only the nearest neighbours are listed, so longer bonds may be left out.", "The remaining notes are on the crystal's structure and ground state.", "The gap in r²SCAN is typically 20 to 30% too narrow, by our tests."], "caution": "Some of these results are doubtful; see the notes after them.", "values": {"stable_charges": null, "transition_levels": null, "formation_energy_with_fermi_level_at_valence_band_top_eV": null, "formation_energy_with_fermi_level_in_mid_gap_eV": null}, "structure": {"cell": {"a": 8.15, "c": 5.766}, "sites": [["Na", "1a", 0, 0, 0], ["Na", "1c", 0.5, 0.5, 0], ["I", "2g", 0, 0.5, 0.1059], ["I", "4h", 0.23, 0.2482, 0.613], ["O", "4h", 0.0133, 0.2257, 0.6583], ["O", "4h", 0.0891, 0.7343, 0.1412], ["O", "4h", 0.1675, 0.4472, 0.3017], ["O", "4h", 0.2682, 0.4272, 0.7873]], "relaxed_in": "r²SCAN", "starting_structure": "a calculated one from the Materials Project"}, "ground_state": {"method": "r²SCAN", "program": "our DFT code", "energy_above_hull_meV_per_atom": 0, "magnetic_order": "none"}, "notes_on_the_results": {"notes": ["The defect's levels aren't settled, since at a charge of −1 the whole cell rearranged. Started from the same rearrangement, the perfect supercell gains nothing that matters in PBEsol, so the rearrangement is the defect's own, and reaches too far for this cell.", "The study goes on without counting those runs of the defect, so none of the numbers below is settled. That leaves no calculated state at a charge of −1, though one there may be stable. It may lie far lower, so any formation energy below may be far too high, and any charge beyond those that were calculated is a guess. As the Fermi level rises through the gap, the defect's charge goes from +1 to 0. (+1/0) lies 3.42 eV above the valence-band top and 1.23 eV below the conduction-band bottom. A missing state could only deepen the donor level.", "At a charge of +1, it has 8 O at 2.44 to 2.58 Å, where Na had 8 O at 2.43 to 2.70 Å. At a charge of 0, with one unpaired electron and 49% of the atoms' spin on one I, it has 8 O at 2.35 to 2.66 Å, where Na had 8 O at 2.43 to 2.70 Å.", "Formation energy, not settled: 0.77 eV with the Fermi level in mid-gap (−1.55 eV at the valence-band top and 1.86 eV at the conduction-band bottom), with chemical potentials, counted from the elements at 0 K, of −8.32 eV for Ca and −3.91 eV for Na, in equilibrium with solid NaIO₃ from the Materials Project and solid Ca(IO₃)₂ from the Materials Project. By these energies the crystal can't form from I₂ and O₂ at 1000 K and 1 bar (−1.06 eV for I and −1.10 eV for O), so the growth that needs the least of those gases is taken, whether or not it is the best. Where the energy is below zero, the defect would form until it had moved the Fermi level.", "At a charge of 0 the defect can capture a hole from the valence-band top, which frees 3.42 eV. Its luminescence isn't settled, since its levels aren't, so these numbers are only for information. The atoms then move, by 5.3 amu^½ Å in mass-weighted distance, and give 2.01 eV to phonons, so the emission peaks at 1.40 eV. Of that relaxation, 0.33 eV is the correction for the cell's size, mostly for the ions' polarisation beyond it. The motion and its forces are only those within the cell. By the forces that set off that motion, the phonons' mean energy is 35 meV, and so the Huang–Rhys factor is 58. That makes the band 0.62 eV wide at half its height in the cold, and 0.81 eV at 300 K. The two states' parabolas cross 0.24 eV up, which is the classical barrier to capture without light. Any error in HSE06's gap passes into these energies.", "At a charge of −1 at least one starting structure didn't settle, or rearranged the whole cell, and is left out.", "These further numbers aren't settled. A state at a charge of −1 isn't counted, since the whole cell rearranged. If it is counted, then by r²SCAN's own states, at +1, 0 and −1, (+1/−1) lies 1.81 eV below the conduction-band bottom."], "on_the_method": {"known_error": "Twenty donors' levels were 0.15 eV from measured ones on average, but the seven deeper than 0.1 eV were 0.4 off and the worst 1.4; formation energies were 0.5 eV off for Schottky and Frenkel pairs, nearly all in halides, and a like calculation of neutral oxygen vacancies was 0.8 eV off."}}, "run_times": {"this_property": ["Our DFT code, r²SCAN single point (24 atoms, 24 k-points): 20 s on 4 vCPUs (Intel Xeon).", "Our DFT code, HSE06 single point with band energies (24 atoms, 16 k-points, bands at 2 k-points): 1.9 min on 16 vCPUs (AMD EPYC).", "Our DFT code, r²SCAN single point with band energies (24 atoms, 54 k-points, bands at 4 k-points): 25 s on 4 vCPUs (AMD EPYC).", "Our DFT code, r²SCAN DFPT Γ-point phonons, permittivity and Born charges with their ground state (24 atoms, 24 k-points, 96-point k-mesh for the field's response in a reduced basis): 22 min on 16 vCPUs (Intel Xeon).", "pydefect, finite-size charge corrections, 13 runs: 1 to 3 s each on 4 vCPUs, summing to 18 s.", "Its runs, timed or not, include those on the perfect crystal, and any on an element, but not those behind its hull of competing phases."]}}